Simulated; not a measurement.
{"formula": "RbSrHgBi", "space_group": "F-43m", "property": "refractive index and optical absorption", "method": {"name": "r²SCAN+rVV10 by independent particles, moved to HSE06's gap, without excitons, local fields, phonons or spin–orbit coupling", "program": "dft", "known_error": "In our test on PbTe, whose gap spin–orbit coupling nearly closes, this method falsely made it a solar cell of 28% efficiency."}, "notes": ["If p, d or f levels of Hg and Bi form a band edge, spin–orbit coupling mixes them, which can brighten a weak or forbidden transition, though not one that parity forbids.", "The onsets share the error of HSE06's gap. In our tests on 56 compounds of Tl, Pb or Bi, HSE06 without spin–orbit coupling missed the measured gap by 0.5 eV on average, and was usually too wide.", "The remaining notes are on the crystal's structure and ground state.", "The ground state's two gaps alone don't show whether spin–orbit coupling has inverted the bands.", "Without spin–orbit coupling, the gap in r²SCAN+rVV10 of a compound of Pb, Bi or Po can be far wider than the real one, as it is in PbTe and Bi₂Te₃.", "With spin–orbit coupling a gap in r²SCAN+rVV10 is usually too narrow, unless the bands are inverted, so it needn't be nearer the real one than the gap without."], "caution": "Some of these results are doubtful; see the notes after them.", "structure": {"cell": {"a": 8.271}, "sites": [["Rb", "4a", 0, 0, 0], ["Sr", "4b", 0.5, 0.5, 0.5], ["Hg", "4c", 0.25, 0.25, 0.25], ["Bi", "4d", 0.75, 0.75, 0.75]], "relaxed_in": "r²SCAN+rVV10", "starting_structure": "a calculated one from the Alexandria database"}, "values": {"refractive_index_at_long_wavelengths": 4.03, "electronic_permittivity": 16.2, "refractive_index_at_589_nm": 3.59, "abbe_number": null, "onset_of_direct_absorption_at_1_per_μm_eV": 1.28, "onset_above_band_gap_eV": 0.11, "onset_of_direct_absorption_at_10_per_μm_eV": 1.34, "direct_absorption_at_589_nm_per_μm": 100, "efficiency_of_an_ideal_solar_cell_0.5_μm_thick_by_direct_absorption_percent": 29.9}, "ground_state": {"method": "r²SCAN+rVV10", "program": "dft", "energy_above_hull_meV_per_atom": 37, "magnetic_order": "none"}, "notes_on_the_results": {"notes": ["Spin–orbit coupling takes much of HSE06's least direct gap, so this spectrum, which lacks it, may be far from the real one.", "Every transition is moved up by 0.06 eV, which makes the least direct gap 1.22 eV, as in HSE06. The band gap in HSE06 is 1.17 eV, and without phonons nothing is absorbed between the two.", "The transition across r²SCAN+rVV10's least direct gap, at L, is weak: its Kane energy 2|p|²/m is 0.05 eV, as a mean over polarisations. The first transition at that point whose mean Kane energy is 1 eV or more lies 0.30 eV higher.", "Up to 8 eV, the mean ε₂, smoothed by 0.1 eV, has peaks of 27 at 1.5 eV, 36 at 2.0 eV and 7.0 at 6.1 eV.", "Light of 589 nm lies above the direct gap, so the index there is the real part of a complex one, which we haven't tested and which can change fast with the wavelength. The index doesn't rise from 656 nm to 486, where it is 5.25 and 1.77, so it has no Abbe number.", "Sunlight (AM1.5G) offers 41.3 mA/cm² above the band gap of 1.17 eV, of which a film 500 nm thick on a mirror, with no reflection at its front, absorbs 37.0. With only the radiative loss of a perfect absorber with that gap, a film's efficiency would be 29.9%.", "Spin–orbit coupling, which is left out, narrows the least direct gap by 0.52 eV, and may move the onsets by as much. A solar cell's efficiency could be far from this one.", "Spin–orbit coupling may invert these bands, which would make this spectrum's edge false."]}, "run_times": {"this_property": ["HSE06 single point with band energies (4 atoms, 5×5×5 k-mesh, bands at 6 k-points): 31 s on 16 vCPUs (Intel Xeon).", "r²SCAN+rVV10 single point with independent-particle optics (4 atoms, 5×5×5 k-mesh, 57 bands, k·p interpolation between the k-points): 20 s on 4 vCPUs (Intel Xeon).", "r²SCAN+rVV10 single point with independent-particle optics (4 atoms, 5×5×5 k-mesh, 1 k-point for the optics, 13 empty bands): 12 s on 4 vCPUs (Intel Xeon).", "Together these used 10 vCPU-minutes."]}}